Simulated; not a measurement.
{"formula": "Ni2PtZn", "space_group": "I4/mmm", "property": "relaxed structure and formation energy", "method": {"name": "r²SCAN", "program": "dft", "known_error": "On magnetic metals in our tests, it missed measured formation enthalpies by 0.08 eV per atom and volumes by 2% on average. Its competing phases and elements may have used any of our builds. Put on one zero, their energies agreed within 0.13 meV per atom in nine of ten, but about one magnetic run in fifty ended in another state."}, "notes": ["A learned potential took the relaxation's first steps, and DFT finished it. No distortion of lower symmetry was looked for, except any that an order of spins or orbitals brings, so the crystal may be unstable against one.", "The values with spin–orbit coupling rest on a further run, with no atom moved and the spins started along c. All the others leave it out.", "The hull is built from a list of measured and predicted phases of these elements, in the same method. Most of those were relaxed by a learned potential and then loosely by DFT, which in a few left the potential's cell as it was.", "In our tests the cohesive energies of 22 transition metals missed by 0.4 eV per atom on average, and a compound carries its elements' errors in proportion.", "The states at the Fermi level are averaged over about 0.1 eV.", "The formation energy is relative to ferromagnetic fcc Ni, fcc Pt and hcp Zn.", "Our list of phases has no other structure of this formula, so none was compared.", "r²SCAN can give a metal moments that are too large, or that the real one lacks, and can choose the wrong order."], "values": {"formation_energy_eV_per_atom": -0.216, "energy_above_hull_meV_per_atom": 100, "cohesive_energy_eV_per_atom": 4.33, "band_gap_eV": 0.0, "states_at_fermi_level_per_eV_per_atom": 0.92, "unenhanced_sommerfeld_coefficient_mJ_per_K2_per_mol_of_atoms": 2.16, "density_g_per_cm3": 12.64, "volume_Å3_per_atom": 12.41, "magnetic_order": "ferromagnetic", "kind_of_order_is_decided_in_this_method": true, "net_moment_μB_per_formula_unit": 1.35, "formation_energy_with_spin_orbit_eV_per_atom": -0.214, "band_gap_with_spin_orbit_eV": 0.0, "states_at_fermi_level_with_spin_orbit_per_eV_per_atom": 0.81, "dimensions_of_bonding": 3, "is_polar": false, "nearest_neighbours_Å": {"Ni–Pt": 2.59, "Ni–Zn": 2.59}, "neighbours": {"Ni": "4 Pt at 2.59 Å, 4 Zn at 2.59 Å and 4 Ni at 2.61 Å [cuboctahedron]", "Pt": "8 Ni at 2.59 Å and 4 Zn at 2.61 Å [cuboctahedron]", "Zn": "8 Ni at 2.59 Å and 4 Pt at 2.61 Å [cuboctahedron]"}, "shortest_distances_of_other_pairs_Å": {"Pt–Pt": 3.7, "Zn–Zn": 3.7}, "lowest_mixture_of_other_formulas": [{"formula": "PtZn", "space_group": "P4/mmm", "share_of_atoms": 0.5, "formation_energy_eV_per_atom": -0.632, "structure_is_from": "the Materials Project"}, {"formula": "Ni", "share_of_atoms": 0.5}], "energy_above_that_mixture_meV_per_atom": 100}, "structure": {"cell": {"a": 3.697, "c": 7.262}, "sites": [["Ni", "4d", 0, 0.5, 0.25], ["Pt", "2a", 0, 0, 0], ["Zn", "2b", 0, 0, 0.5]], "relaxed_in": "r²SCAN", "before_relaxation": {"source": "a calculated one from the Open Quantum Materials Database", "space_group": "I4/mmm", "cell": {"a": 3.737, "c": 7.3}, "sites": [["Ni", "4d", 0, 0.5, 0.25], ["Pt", "2a", 0, 0, 0], ["Zn", "2b", 0, 0, 0.5]]}}, "run_times": {"relaxation_and_ground_state": ["The learned potential PET-OMat, first guess at the structure, which DFT may not use (4 atoms): 15 s on 4 vCPUs (AMD EPYC).", "r²SCAN single point, 9 runs: from 6 s (4 atoms, 200 k-points, spin-polarised) to 25 s (8 atoms, 432 k-points, spin-polarised, light settings) on 4 vCPUs (Intel Xeon), summing to 2.0 min.", "r²SCAN single point, 5 runs (spin-polarised): from 9 s (8 atoms, 512 k-points, light settings) to 62 s (8 atoms, 2,400 k-points) on 16 vCPUs, summing to 2.3 min.", "r²SCAN relaxation (4 atoms, 800 k-points, spin-polarised, 5 steps): 27 s on 4 vCPUs (Intel Xeon).", "r²SCAN relaxation, 3 runs (spin-polarised): from 16 s (4 atoms, 4,500 k-points, 4 steps) to 20 s (4 atoms, 4,800 k-points, 4 steps) on 16 vCPUs (Intel Xeon), summing to 53 s.", "r²SCAN single point with band energies (4 atoms, 4,800 k-points, bands at 336 k-points, spin-polarised): 24 s on 16 vCPUs (Intel Xeon).", "r²SCAN single point with density of states (4 atoms, 3,456 k-points, spin-polarised): 23 s on 16 vCPUs (Intel Xeon).", "r²SCAN+SOC single point with density of states (4 atoms, 3,456 k-points): 40 s on 16 vCPUs (Intel Xeon).", "Together these used 84 vCPU-minutes."]}}